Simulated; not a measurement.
{"material": "amorphous Sn₄₆In₃₂Zn₂₂ oxide", "family": "amorphous oxide semiconductors", "design": {"base": "Sn", "second": "In", "second_percent": 32, "third": "Zn", "third_percent": 22, "fourth": null, "fourth_percent": 0}, "nominal_atomic_percent": {"In": 12.21, "O": 61.83, "Sn": 17.56, "Zn": 8.4}, "method": "One cell of this glass, which learned potentials quenched from the melt and DFT then relaxed. One cell's values scatter about the glass's. Springs kept the hot anions from pairing. So fast a quench leaves more disorder than a real glass has, and the composition may really crystallise or unmix. VASP then calculated the cells in r²SCAN+rVV10 at one k-point, without spin. A cell counts as relaxed if no force is over 0.15 eV/Å. A learned potential proposes how the ions follow a strain or a field, and directions in which it slides are pinned. That can leave one cell's modulus a fifth too high. The moduli are Voigt's averages, an upper bound. Neighbours are counted within 1.32 times the cation's usual distance to its three nearest anions, and their means are over the cations. The mean bond length averages each kind of bond's median. The formation energy is from the elements' crystals and molecules, whose runs had their own cutoff and k-meshes, with no correction. The electrons' responses are plain r²SCAN's. ε∞ is from our DFT code, by perturbation theory on a 3×3×3 mesh, with the cells as VASP had relaxed them. The ions' part of κ is VASP's, with Born charges from a finite field at one k-point. The spectrum is VASP's, of independent electrons on a 3×3×3 mesh, with the empty bands raised by HSE06's shift. Tauc's line is fitted where α is 30,000 to 200,000 per cm, and no gap is given where it ends well below the cells' lowest transitions. The index is at 633 nm, from our DFT code's ε∞, with that spectrum's dispersion.", "check_against_measurements": {"summary": "Against measurements on dense films and bulk glasses of oxides and oxynitrides, this method's mean error, and its root-mean-square error in a change, were: density 1% low and 5% (45 cases); Young's modulus 18% low and 21% (29 cases); index 1% high and 3% (34 cases); dielectric constant κ 3% low and 37% (76 cases); Tauc gap 13% low and 23% (31 cases, and 1 with no value). Over amorphous materials of all sorts, they were 1% high and 2% for 50 bond lengths, and 1% high and 13% for 53 coordination numbers. No formation energy or thermal conductivity was compared. Those cases had ε∞ from VASP's finite field at one k-point, so the index and κ with our DFT code's ε∞ haven't been compared with measurements.", "properties": {"density": {"bar": "met", "least_change_taken_as_resolved": "12%"}, "Young's modulus": {"bar": "missed, with an error in a change of 21% (23% among films), against a bar of 11% and 64% for predicting no change", "least_change_taken_as_resolved": "26%"}, "refractive index": {"bar": "missed, with an error in a change of 4.1% among films, against a bar of 3.5% and 19% for predicting no change", "least_change_taken_as_resolved": "7%"}, "dielectric constant κ": {"bar": "missed, with an error in a change of 37% (45% among films), against a bar of 15% and 90% for predicting no change", "least_change_taken_as_resolved": "57%"}, "mean bond length": {"bar": "missed, with an error in a change of 2.7% among films, against a bar of 2% and 22% for predicting no change", "least_change_taken_as_resolved": "4%"}, "mean coordination number": {"bar": "missed, with an error in a change of 13% (15% among films), against a bar of 10% and 69% for predicting no change", "least_change_taken_as_resolved": "17%"}}}, "atoms_in_the_cell": {"In": 12, "O": 60, "Sn": 17, "Zn": 8}, "density_g_per_cm3": 6.655, "youngs_modulus_gpa": 117.468, "mean_coordination": 5.514, "mean_bond_length_angstrom": 2.094, "formation_energy_ev_per_atom": -1.754, "static_dielectric_constant": 17.651, "refractive_index": 2.168, "bulk_modulus_gpa": 112.056, "shear_modulus_gpa": 44.318, "electronic_dielectric_constant": 4.415, "hse06_gap_between_levels_at_gamma_ev": 2.102, "failures": [], "structure_from_the_learned_potential": {"cubic_cell_side_angstrom": 10.683, "positions_angstrom": {"In": [[1.24, 8.429, 3.839], [4.461, 4.398, 9.078], [7.345, 6.252, 9.198], [9.683, 1.486, 7.234], [7.249, 9.223, 7.338], [8.778, 2.72, 1.772], [1.167, 9.664, 7.525], [3.838, 8.128, 8.577], [3.559, 10.056, 2.337], [7.861, 4.104, 6.431], [2.392, 2.795, 1.669], [8.866, 8.069, 1.696]], "O": [[7.368, 4.349, 2.474], [6.653, 2.29, 0.969], [4.48, 7.03, 10.396], [0.883, 1.715, 2.952], [0.839, 0.788, 6.358], [5.339, 10.464, 3.676], [7.233, 7.027, 0.5], [1.667, 3.401, 5.334], [5.746, 10.477, 6.708], [2.982, 3.666, 7.854], [6.232, 4.854, 7.627], [10.096, 6.695, 2.899], [1.598, 6.704, 0.882], [6.587, 5.765, 4.842], [10.159, 8.951, 0.326], [9.99, 9.524, 3.127], [4.434, 2.796, 2.719], [6.056, 7.479, 7.848], [4.692, 0.386, 0.985], [10.352, 0.141, 8.805], [0.708, 3.747, 0.475], [9.593, 0.914, 0.81], [5.213, 2.273, 8.928], [3.104, 9.123, 6.877], [9.258, 5.368, 5.443], [8.065, 2.684, 7.889], [7.395, 0.638, 9.422], [9.862, 6.1, 0.129], [1.946, 4.576, 2.726], [8.461, 0.029, 6.206], [9.022, 5.489, 8.117], [7.815, 8.702, 9.293], [0.34, 2.823, 8.367], [3.788, 6.167, 7.816], [7.903, 1.293, 3.113], [2.664, 6.917, 3.479], [6.376, 2.714, 5.588], [4.932, 5.688, 2.511], [4.109, 4.882, 5.284], [9.858, 4.09, 2.957], [1.985, 8.71, 9.362], [9.234, 2.631, 5.469], [3.883, 1.503, 5.831], [0.26, 8.591, 5.644], [4.963, 7.937, 5.238], [4.76, 8.241, 1.995], [8.337, 7.979, 6.021], [1.705, 9.266, 1.909], [6.277, 4.491, 10.238], [2.602, 0.86, 8.503], [7.618, 7.45, 3.209], [7.316, 9.725, 1.187], [1.032, 5.708, 8.998], [10.399, 8.065, 8.157], [5.0, 9.59, 9.486], [2.728, 9.935, 4.228], [8.788, 3.445, 10.453], [1.916, 1.028, 0.626], [3.752, 4.359, 0.518], [1.176, 6.125, 6.008]], "Sn": [[2.25, 2.113, 6.89], [10.291, 4.367, 9.463], [7.126, 2.589, 9.627], [5.974, 8.532, 0.143], [2.285, 5.213, 4.597], [0.316, 5.3, 1.699], [0.413, 0.111, 1.857], [6.335, 0.609, 2.128], [9.975, 6.926, 6.575], [3.47, 6.467, 1.383], [5.696, 7.229, 3.563], [5.3, 6.188, 6.423], [0.545, 7.472, 9.919], [5.604, 4.02, 1.53], [8.424, 5.587, 3.667], [4.235, 10.06, 5.503], [8.88, 10.256, 10.07]], "Zn": [[4.16, 0.656, 9.693], [4.702, 3.031, 4.646], [1.06, 1.409, 9.626], [9.264, 9.457, 4.966], [5.563, 1.707, 7.08], [7.714, 1.407, 5.008], [2.067, 5.299, 7.487], [0.1, 2.723, 4.378]]}}, "structure_relaxed_by_dft": {"cubic_cell_side_angstrom": 10.677, "positions_angstrom": {"In": [[1.241, 8.415, 3.842], [4.458, 4.394, 9.072], [7.351, 6.244, 9.212], [9.666, 1.483, 7.23], [7.245, 9.218, 7.331], [8.787, 2.714, 1.774], [1.166, 9.667, 7.518], [3.834, 8.122, 8.573], [3.554, 10.045, 2.331], [7.85, 4.105, 6.42], [2.406, 2.791, 1.659], [8.862, 8.075, 1.707]], "O": [[7.376, 4.353, 2.466], [6.649, 2.285, 0.965], [4.485, 7.022, 10.389], [0.88, 1.717, 2.94], [0.826, 0.793, 6.34], [5.345, 10.449, 3.679], [7.235, 7.025, 0.521], [1.667, 3.402, 5.331], [5.739, 10.47, 6.708], [2.969, 3.66, 7.865], [6.223, 4.844, 7.626], [10.105, 6.697, 2.901], [1.603, 6.687, 0.87], [6.589, 5.746, 4.841], [10.156, 8.945, 0.329], [9.975, 9.526, 3.123], [4.448, 2.787, 2.722], [6.059, 7.473, 7.847], [4.681, 0.403, 0.991], [10.341, 0.138, 8.797], [0.711, 3.739, 0.466], [9.6, 0.914, 0.806], [5.205, 2.273, 8.932], [3.101, 9.115, 6.869], [9.256, 5.374, 5.443], [8.073, 2.705, 7.895], [7.402, 0.647, 9.405], [9.85, 6.094, 0.134], [1.953, 4.568, 2.72], [8.452, 0.024, 6.203], [9.014, 5.489, 8.115], [7.794, 8.699, 9.303], [0.332, 2.819, 8.356], [3.782, 6.16, 7.809], [7.901, 1.297, 3.111], [2.676, 6.912, 3.468], [6.372, 2.708, 5.594], [4.942, 5.687, 2.5], [4.112, 4.888, 5.274], [9.86, 4.091, 2.958], [1.982, 8.703, 9.355], [9.223, 2.635, 5.467], [3.876, 1.499, 5.827], [0.262, 8.591, 5.647], [4.966, 7.936, 5.233], [4.769, 8.244, 1.993], [8.334, 7.97, 6.018], [1.702, 9.243, 1.903], [6.276, 4.497, 10.238], [2.581, 0.855, 8.491], [7.623, 7.458, 3.229], [7.315, 9.736, 1.186], [1.019, 5.711, 8.983], [10.378, 8.067, 8.162], [4.988, 9.593, 9.483], [2.721, 9.927, 4.222], [8.783, 3.442, 10.453], [1.923, 1.021, 0.62], [3.75, 4.35, 0.52], [1.174, 6.126, 5.991]], "Sn": [[2.241, 2.113, 6.88], [10.281, 4.36, 9.454], [7.119, 2.595, 9.622], [5.981, 8.535, 0.134], [2.286, 5.21, 4.588], [0.321, 5.293, 1.697], [0.419, 0.102, 1.855], [6.329, 0.614, 2.132], [9.972, 6.927, 6.577], [3.476, 6.465, 1.379], [5.699, 7.223, 3.558], [5.299, 6.185, 6.423], [0.54, 7.47, 9.915], [5.61, 4.016, 1.533], [8.43, 5.587, 3.666], [4.234, 10.052, 5.494], [8.874, 10.25, 10.069]], "Zn": [[4.137, 0.66, 9.69], [4.7, 3.028, 4.653], [1.044, 1.411, 9.627], [9.26, 9.456, 4.96], [5.549, 1.7, 7.084], [7.701, 1.399, 5.005], [2.06, 5.293, 7.477], [0.098, 2.708, 4.383]]}}, "run_times": ["r²SCAN response to a field in our DFT code, 4 runs (97 to 102 atoms): 30 to 32 s each on one H100."]}